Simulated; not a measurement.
{"formula": "MoS2", "space_group": "P6_3/mmc", "property": "a dopant's or impurity's charge states, levels and formation energy", "of": {"defect": "Sn on Mo's site"}, "series": ["Guests on Mo's site in MoS2 (P6_3/mmc)", "Sn on Mo's site in different crystals"], "results": {"r²SCAN+rVV10": {"method": {"name": "r²SCAN+rVV10 supercell at one k-point, searched from several starting structures in PBEsol, corrected for its size, and set against HSE06's band edges, with the energies of the states that are stable or nearly so from a larger supercell of 114 atoms at four k-points", "program": "VASP 6.6.1 for the supercells and the alignment of the band edges, and our DFT code for the host's permittivities, gap in HSE06 and competing phases, with our own scripts for the search, the relaxations and the size correction", "known_error": "As it's run here, against 16 measured levels of s and p elements on a site (12 in Si or Ge), this method was 0.09 eV off on average, or 7% of the gap (34% at worst), where guessing mid-gap is 31% off. That passed our mark. It gave no value for 2 more. The tests of the method as it's run here weren't blind: the calculation, and our rules for which values count, were refined after results on those cases had been seen, though nothing was fitted to them. Formation energies were checked only for 8 interstitial 3d metals in Si, and were 0.43 eV (16%) from measured ones on average, and mostly too low.", "formation_energies": "They are VASP's, all lowered by 0.06 eV, which is our DFT code's difference from it on single points at a charge of −1, each with its own elements. That is because VASP's PAW files here are lighter."}, "values": {"host_band_gap_in_HSE06_eV": 1.48, "stable_charges": [1, 0, -1, -2], "transition_levels": [{"charges": "+1/0", "above_valence_band_eV": 0.03, "below_conduction_band_eV": 1.44}, {"charges": "0/-1", "above_valence_band_eV": 0.39, "below_conduction_band_eV": 1.08}, {"charges": "-1/-2", "above_valence_band_eV": 0.8, "below_conduction_band_eV": 0.68}], "formation_energy_with_fermi_level_at_valence_band_top_eV": {"+1": 3.79, "0": 3.82, "-1": 4.21, "-2": 5.01}, "formation_energy_with_fermi_level_in_mid_gap_eV": 3.47, "growth_for_these_energies": {"favours_the_defect": "most", "chemical_potentials_from_elements_at_0_K_eV": {"Sn": -0.52, "Mo": -1.93}, "in_equilibrium_with": ["solid SnS₂ from the Materials Project"]}, "unpaired_electrons": {"+1": 1, "0": null, "-1": 1, "-2": 0}, "capture_of_a_carrier": {"check_of_the_relaxation_energy": {"method": "r²SCAN+rVV10 in VASP, on its own structures, corrected for each cell's size", "in_the_first_supercell_at_one_k_point_eV": 0.03, "in_114_atoms_with_four_k_points_eV": 0.02}, "charge_before": -2, "captures": "hole", "zero_phonon_line_eV": 0.79, "relaxation_energy_eV": 0.03, "mean_phonon_energy_meV": null, "huang_rhys_factor": null, "classical_barrier_to_nonradiative_capture_eV": null, "emission_peak_if_radiative_eV": 0.76, "emission_width_at_300_K_eV": 0.1}}, "bader_charges": {"method": "Bader's partition of r²SCAN+rVV10's density in our DFT code, on VASP's structures and spins, in units of e. They are usually much smaller than formal charges.", "by_the_cell's_charge": {"+1": {"guest": 1.59, "atom_that_it_replaces": 1.32, "nearest_neighbours": [{"element": "S", "count": 6, "mean_charge": -0.69, "in_the_perfect_crystal": -0.66}]}, "0": {"guest": 1.6, "atom_that_it_replaces": 1.32, "nearest_neighbours": [{"element": "S", "count": 6, "mean_charge": -0.71, "in_the_perfect_crystal": -0.66}]}, "−1": {"guest": 1.62, "atom_that_it_replaces": 1.32, "nearest_neighbours": [{"element": "S", "count": 6, "mean_charge": -0.75, "in_the_perfect_crystal": -0.66}]}, "−2": {"guest": 1.64, "atom_that_it_replaces": 1.32, "nearest_neighbours": [{"element": "S", "count": 6, "mean_charge": -0.78, "in_the_perfect_crystal": -0.66}]}}}, "second_code": {"method": "Our DFT code repeated the stable states in r²SCAN+rVV10 as single points on VASP's structures and spins, with its own PAW files and its own energies of the elements. It then searched each for a lower electronic state, with the spin free and the atoms held. The structures, the band edges, any change in a larger supercell and any hydrogen-like estimate are taken from the first calculation, so those aren't checked.", "levels_above_valence_band": {"(+1/0)": {"VASP_eV": 0.03, "dft_eV": 0.04, "difference_as_percent_of_the_gap": 0.7}, "(0/−1)": {"VASP_eV": 0.39, "dft_eV": 0.38, "difference_as_percent_of_the_gap": -0.6}, "(−1/−2)": {"VASP_eV": 0.8, "dft_eV": 0.77, "difference_as_percent_of_the_gap": -1.4}}, "formation_energy_from_the_elements_in_mid_gap": {"VASP_eV": 4.95, "dft_eV": 4.88, "difference_as_percent": -1.2}, "search_by_charge": {"+1": "It found no state more than 0.05 eV lower.", "0": "It found no state more than 0.05 eV lower.", "−1": "It found no state more than 0.05 eV lower.", "−2": "It found no state more than 0.05 eV lower."}}, "g0w0": {"method": "Our DFT code ran G₀W₀ from r²SCAN, without spin–orbit coupling, on the host's own cell, with a k-mesh of 5×5×2, and on the defect's closed shells, with the supercell's 54 sites and one k-point. A closed shell's quasiparticle gives the level with the atoms held, and our own code corrects that for the cell's size, taking its charge as a point. It also adds the change that treating the layers as dielectric slabs makes to r²SCAN+rVV10's level in that cell. VASP's energy of the relaxation that follows is added where an electron leaves, and subtracted where one arrives. A level that takes several electrons at once is the mean of its steps. These levels weren't converged in the cell's size or checked against measurements, and a d or f level can depend strongly on the functional from which G₀W₀ starts.", "host's_gap_eV": 1.41, "levels": {"(−1/−2)": {"r²SCAN+rVV10's_level_as_percent_of_HSE06's_gap": 54, "G₀W₀'s_level_above_its_valence_band_eV": 0.79, "as_percent_of_its_gap": 56, "steps": [{"from_charge": -2, "to_charge": -1, "G₀W₀'s_level_with_the_atoms_held_eV": 0.89, "r²SCAN+rVV10's_relaxation_energy_eV": 0.03, "change_in_a_larger_supercell_eV": -0.14}]}}}}, "HSE06": {"method": {"name": "HSE06 supercell at one k-point, with the atoms relaxed from where r²SCAN+rVV10 left them after a search in PBEsol, and corrected for its size, with r²SCAN+rVV10's changes of energy in a larger supercell of 114 atoms at four k-points", "program": "Our DFT code, after the semilocal runs in VASP 6.6.1, with our own scripts for the search, the relaxations and the size correction", "known_error": "As it's run here, against 18 measured levels of s and p elements on a site (13 in Si or Ge), this method was 0.08 eV off on average, or 9% of the gap (36% at worst), and mostly too high, where guessing mid-gap is 32% off. That passed our mark. The tests of the method as it's run here weren't blind: the calculation, and our rules for which values count, were refined after results on those cases had been seen, though nothing was fitted to them."}, "values": {"host_band_gap_eV": 1.35, "stable_charges": [0, -1, -2], "transition_levels": [{"charges": "0/-1", "above_valence_band_eV": 0.25, "below_conduction_band_eV": 1.1}, {"charges": "-1/-2", "above_valence_band_eV": 0.63, "below_conduction_band_eV": 0.72}], "capture_of_a_carrier": {"check_of_the_relaxation_energy": {"method": "r²SCAN+rVV10 in VASP, on its own structures, corrected for each cell's size", "in_the_first_supercell_at_one_k_point_eV": 0.04, "in_114_atoms_with_four_k_points_eV": 0.01}, "charge_before": -1, "captures": "electron", "zero_phonon_line_eV": 0.72, "relaxation_energy_eV": 0.05, "mean_phonon_energy_meV": null, "huang_rhys_factor": null, "classical_barrier_to_nonradiative_capture_eV": null, "emission_peak_if_radiative_eV": 0.67, "emission_width_at_300_K_eV": 0.12}}}, "DD-RSH-CAM": {"method": {"name": "DD-RSH-CAM supercell at one k-point, with the atoms relaxed from where r²SCAN+rVV10 left them after a search in PBEsol, and corrected for its size, with r²SCAN+rVV10's changes of energy in a larger supercell of 114 atoms at four k-points", "program": "Our DFT code, after the semilocal runs in VASP 6.6.1, with our own scripts for the search, the relaxations and the size correction", "known_error": "As it's run here, against 16 measured levels of s and p elements on a site (13 in Si or Ge), this method was 0.10 eV off on average, or 10% of the gap (42% at worst), and mostly too high, where guessing mid-gap is 31% off. That passed our mark. It gave no value for 2 more. The tests of the method as it's run here weren't blind: the calculation, and our rules for which values count, were refined after results on those cases had been seen, though nothing was fitted to them."}, "values": {"host_band_gap_eV": 1.38, "stable_charges": [0, -1, -2], "transition_levels": [{"charges": "0/-1", "above_valence_band_eV": 0.28, "below_conduction_band_eV": 1.1}, {"charges": "-1/-2", "above_valence_band_eV": 0.66, "below_conduction_band_eV": 0.72}], "capture_of_a_carrier": {"check_of_the_relaxation_energy": {"method": "r²SCAN+rVV10 in VASP, on its own structures, corrected for each cell's size", "in_the_first_supercell_at_one_k_point_eV": 0.04, "in_114_atoms_with_four_k_points_eV": 0.01}, "charge_before": -1, "captures": "electron", "zero_phonon_line_eV": 0.72, "relaxation_energy_eV": 0.05, "mean_phonon_energy_meV": null, "huang_rhys_factor": null, "classical_barrier_to_nonradiative_capture_eV": null, "emission_peak_if_radiative_eV": 0.67, "emission_width_at_300_K_eV": 0.12}}}}, "agreement": "The functionals r²SCAN+rVV10, HSE06 and DD-RSH-CAM agree that this defect can turn negative (an acceptor level), but not on whether it can also turn positive (a donor level): in r²SCAN+rVV10 it is stable at a charge of +1, 0, −1 and −2; in HSE06 and DD-RSH-CAM at 0, −1 and −2. A level counts here however deep it is, and needn't dope the crystal. Of the levels that can be compared, (0/−1) differs most: r²SCAN+rVV10, HSE06 and DD-RSH-CAM put it 26%, 19% and 20% of the way up their gaps, and differ by 7% of the gap. These results aren't independent: the hybrids start from r²SCAN+rVV10's structures and spins, or from each other's, and try no other charge, and r²SCAN+rVV10 takes HSE06's band edges.", "formation_energy_from_the_elements_in_mid_gap": {"about": "The guest comes from its element at 0 K, and any atom that it replaces returns to its own, so no compound limits their chemical potentials. The Fermi level is in the middle of HSE06's gap, and each method has its own lowest charge there. The elements have r²SCAN's structures and magnetic orders in each method, but for weak moments and moves worth under 0.05 eV, and any change that r²SCAN found in a larger supercell is added in each. Unless it's noted otherwise, the r²SCAN and rev-vdW-DF2 values are VASP's, shifted by our DFT code's difference from it on single points in r²SCAN. The HSE06 value comes from the same code and supercells as its levels, with no dispersion forces. The rev-vdW-DF2 value comes from single points in VASP on r²SCAN's structures and spins, at each charge within 0.5 eV of the lowest in r²SCAN. HSE06's and rev-vdW-DF2's formation energies haven't been checked against measurements. The charge in mid-gap is −1 in r²SCAN+rVV10, −2 in HSE06, −1 in rev-vdW-DF2. HSE06's value rests on elemental Mo, and a hybrid is poorly suited to a metal with partly filled d bands.", "r²SCAN+rVV10": {"program": "VASP, shifted towards our DFT code", "charge": -1, "energy_eV": 4.88}, "HSE06": {"program": "our DFT code", "charge": -2, "energy_eV": 5.01, "by_charge_with_fermi_level_at_valence_band_top_eV": {"0": 5.48, "−1": 5.74, "−2": 6.36}}, "rev-vdW-DF2": {"program": "VASP, shifted towards our DFT code", "charge": -1, "energy_eV": 4.78}, "agreement": {"on_the_sign": "they agree", "spread_eV": 0.23, "spread_as_percent_of_the_mean_size": 5}}, "explaining_quantities": {"about": "These are for the first supercell, and the charges that came out stable, except those whose energy is only an estimate. Each functional relaxes from the last one's structure, and stops once it's predicted to gain under 8 meV more (16 in r²SCAN, after its first step), so distances may be a few hundredths of an Å off its own minimum, or still the last one's. One k-point can split bonds that should be equal, by as much as 6% for a soft centre in a narrow gap, and so a splitting of that size doesn't show a real distortion. A guest's move off its site may be false too. Orbitals are Kohn–Sham ones at the supercell's one k-point, which misses the band edges, and count from that functional's own valence-band top with no correction for the cell's charge, so they aren't transition levels. The nearest atoms needn't all be bonded.", "host_band_edges_on_r²SCAN+rVV10's_structure_with_the_mean_potentials_aligned": {"r²SCAN+rVV10": {"valence_band_top_eV": 0.0, "conduction_band_bottom_eV": 1.02}, "HSE06": {"valence_band_top_eV": -0.29, "conduction_band_bottom_eV": 1.19}}, "host_static_permittivity_in_r²SCAN_principal_values": [5.8, 14.8, 14.8], "r²SCAN+rVV10": {"moments_and_shares": "within VASP's atomic spheres", "nearest_atoms_of_the_replaced_atom_Å": {"S": [2.4, 2.4, 2.4, 2.4, 2.4, 2.41]}, "by_charge": {"+1": {"nearest_atoms_Å": {"S": [2.52, 2.53, 2.53, 2.53, 2.54, 2.54]}, "guest_off_its_site_Å": 0.06, "largest_move_of_a_host_atom_Å": 0.17, "the_cell's_moment_μB": 1, "moment_on_the_guest_μB": 0.01, "highest_filled_orbital": {"eV": -0.39, "percent_on_the_guest": 0}, "lowest_empty_orbital": {"eV": -0.31, "percent_on_the_guest": 2}}, "0": {"is_settled": false, "nearest_atoms_Å": {"S": [2.52, 2.52, 2.52, 2.52, 2.52, 2.52]}, "guest_off_its_site_Å": 0.04, "largest_move_of_a_host_atom_Å": 0.15, "the_cell's_moment_μB": 2, "moment_on_the_guest_μB": 0.02, "highest_filled_orbital": {"eV": -0.27, "percent_on_the_guest": 3}, "lowest_empty_orbital": {"eV": 0.06, "percent_on_the_guest": 2}}, "-1": {"nearest_atoms_Å": {"S": [2.5, 2.5, 2.51, 2.51, 2.54, 2.54]}, "guest_off_its_site_Å": 0.06, "largest_move_of_a_host_atom_Å": 0.14, "the_cell's_moment_μB": 1, "moment_on_the_guest_μB": 0.01, "highest_filled_orbital": {"eV": 0.23, "percent_on_the_guest": 3}, "lowest_empty_orbital": {"eV": 0.56, "percent_on_the_guest": 2}}, "-2": {"nearest_atoms_Å": {"S": [2.5, 2.5, 2.51, 2.51, 2.51, 2.51]}, "guest_off_its_site_Å": 0.03, "largest_move_of_a_host_atom_Å": 0.13, "the_cell's_moment_μB": 0, "highest_filled_orbital": {"eV": 0.66, "percent_on_the_guest": 2}, "lowest_empty_orbital": {"eV": 1.17, "percent_on_the_guest": 0}}}}, "HSE06": {"moments_and_shares": "Hirshfeld's and Voronoi's, in our DFT code", "nearest_atoms_of_the_replaced_atom_Å": {"S": [2.39, 2.39, 2.39, 2.39, 2.39, 2.39]}, "by_charge": {"0": {"nearest_atoms_Å": {"S": [2.51, 2.51, 2.51, 2.51, 2.51, 2.51]}, "guest_off_its_site_Å": 0.04, "largest_move_of_a_host_atom_Å": 0.16, "the_cell's_moment_μB": 2, "moment_on_the_guest_μB": 0.07, "highest_filled_orbital": {"eV": -0.36, "percent_on_the_guest": 2}, "lowest_empty_orbital": {"eV": 0.48, "percent_on_the_guest": 3}}, "-1": {"nearest_atoms_Å": {"S": [2.49, 2.49, 2.5, 2.5, 2.53, 2.53]}, "guest_off_its_site_Å": 0.06, "largest_move_of_a_host_atom_Å": 0.14, "the_cell's_moment_μB": 1, "moment_on_the_guest_μB": 0.04, "highest_filled_orbital": {"eV": 0.19, "percent_on_the_guest": 3}, "lowest_empty_orbital": {"eV": 1.01, "percent_on_the_guest": 3}}, "-2": {"nearest_atoms_Å": {"S": [2.49, 2.49, 2.49, 2.49, 2.5, 2.5]}, "guest_off_its_site_Å": 0.03, "largest_move_of_a_host_atom_Å": 0.13, "the_cell's_moment_μB": 0, "highest_filled_orbital": {"eV": 0.71, "percent_on_the_guest": 3}, "lowest_empty_orbital": {"eV": 1.51, "percent_on_the_guest": 0}}}}, "DD-RSH-CAM": {"moments_and_shares": "Hirshfeld's and Voronoi's, in our DFT code", "nearest_atoms_of_the_replaced_atom_Å": {"S": [2.39, 2.39, 2.39, 2.39, 2.39, 2.39]}, "by_charge": {"0": {"nearest_atoms_Å": {"S": [2.52, 2.52, 2.52, 2.52, 2.52, 2.52]}, "guest_off_its_site_Å": 0.04, "largest_move_of_a_host_atom_Å": 0.16, "the_cell's_moment_μB": 2, "moment_on_the_guest_μB": 0.07, "highest_filled_orbital": {"eV": -0.34, "percent_on_the_guest": 2}, "lowest_empty_orbital": {"eV": 0.5, "percent_on_the_guest": 3}}, "-1": {"nearest_atoms_Å": {"S": [2.49, 2.5, 2.5, 2.5, 2.53, 2.53]}, "guest_off_its_site_Å": 0.06, "largest_move_of_a_host_atom_Å": 0.14, "the_cell's_moment_μB": 1, "moment_on_the_guest_μB": 0.04, "highest_filled_orbital": {"eV": 0.21, "percent_on_the_guest": 3}, "lowest_empty_orbital": {"eV": 1.03, "percent_on_the_guest": 3}}, "-2": {"nearest_atoms_Å": {"S": [2.49, 2.5, 2.5, 2.5, 2.5, 2.5]}, "guest_off_its_site_Å": 0.03, "largest_move_of_a_host_atom_Å": 0.13, "the_cell's_moment_μB": 0, "highest_filled_orbital": {"eV": 0.7, "percent_on_the_guest": 3}, "lowest_empty_orbital": {"eV": 1.53, "percent_on_the_guest": 0}}}}}, "structure": {"host": {"relaxed_in": "r²SCAN+rVV10", "relaxed_by": "our DFT code", "cell": {"a": 3.173, "c": 12.436}, "sites": [["Mo", "2c", "1/3", "2/3", 0.25], ["S", "4f", "1/3", "2/3", 0.6249]], "starting_structure": "a measured one from the Crystallography Open Database"}, "defect_in_r²SCAN+rVV10": {"supercell_vectors_Å": [[9.52, 0.0, 0.0], [4.76, 8.244, 0.0], [0.0, 0.0, 12.436]], "the_16_nearest_atoms_from_the_guest_by_charge_Å": {"+1": [["S", -0.08, 1.96, 1.58], ["S", 1.66, -1.06, 1.58], ["S", -0.08, 1.96, -1.6], ["S", 1.66, -1.05, -1.6], ["S", -1.72, -1.01, 1.57], ["S", -1.72, -1.0, -1.58], ["Mo", 3.2, -0.06, -0.01], ["Mo", 1.55, 2.8, -0.01], ["Mo", -3.3, -0.04, -0.01], ["Mo", -1.69, 2.84, -0.01], ["Mo", -1.69, -2.85, -0.01], ["Mo", 1.62, -2.89, -0.01], ["S", 3.12, 1.8, 1.53], ["S", 3.12, 1.8, -1.55], ["S", -0.04, -3.68, 1.54], ["S", -3.21, 1.8, 1.54]], "0, not settled": [["S", -0.04, 1.96, 1.59], ["S", -1.7, -0.99, 1.58], ["S", 1.67, -1.02, -1.59], ["S", -1.7, -0.99, -1.58], ["S", -0.04, 1.96, -1.59], ["S", 1.68, -1.02, 1.59], ["Mo", 1.57, 2.83, 0.0], ["Mo", 3.25, -0.06, 0.0], ["Mo", -1.65, 2.82, 0.0], ["Mo", 1.62, -2.85, 0.0], ["Mo", -3.28, -0.04, 0.0], ["Mo", -1.66, -2.84, 0.0], ["S", 3.13, 1.8, 1.53], ["S", 3.13, 1.8, -1.53], ["S", -3.2, 1.81, 1.54], ["S", -3.2, 1.81, -1.54]], "-1": [["S", -0.07, 1.93, 1.59], ["S", -0.07, 1.93, -1.59], ["S", 1.64, -1.04, 1.59], ["S", 1.64, -1.04, -1.59], ["S", -1.72, -1.01, 1.57], ["S", -1.72, -1.0, -1.57], ["Mo", 1.57, 2.78, 0.0], ["Mo", 3.2, -0.04, 0.0], ["Mo", -1.66, 2.81, -0.01], ["Mo", 1.61, -2.86, 0.0], ["Mo", -3.3, -0.04, 0.0], ["Mo", -1.69, -2.85, 0.0], ["S", 3.13, 1.8, 1.54], ["S", 3.13, 1.8, -1.55], ["S", -3.21, 1.8, 1.54], ["S", -3.21, 1.8, -1.55]], "-2": [["S", -0.03, 1.93, 1.59], ["S", 1.66, -1.0, -1.59], ["S", -0.03, 1.94, -1.59], ["S", 1.66, -1.0, 1.59], ["S", -1.69, -0.98, -1.58], ["S", -1.69, -0.98, 1.58], ["Mo", 1.58, 2.81, 0.0], ["Mo", 3.24, -0.04, 0.0], ["Mo", -1.64, 2.8, 0.0], ["Mo", 1.61, -2.83, 0.0], ["Mo", -3.28, -0.02, 0.0], ["Mo", -1.65, -2.84, 0.0], ["S", 3.14, 1.81, 1.54], ["S", 3.14, 1.81, -1.54], ["S", -3.2, 1.82, 1.54], ["S", -3.2, 1.82, -1.55]]}}}, "notes": {"on all the methods": ["Charges from +2 to −2 were calculated, in a supercell of 54 atoms whose images lie 9.5 Å apart. There, at one mean-value k-point, away from Γ, VASP relaxed 35 defect structures with PBEsol, and then, with r²SCAN+rVV10, the best at each charge that the defect held. A relaxation stops, often at its first step in the second functional, once it is predicted to gain under 4 meV more in the first or 8 meV in the second (16 after its first step), and that gain is counted. One that runs out of steps may have up to 50 meV left. The size correction (after Kumagai and Oba) uses a static permittivity of 5.8 to 14.8 by axis. That correction takes the crystal as uniform, and served for the search's comparisons of sites, structures and spins in PBEsol and r²SCAN+rVV10, and for relaxation energies. For the formation energies and levels it was then replaced, in each functional and supercell, by a like correction for a Gaussian charge in a stack of dielectric slabs, one for each layer, with 0.7 Å of vacuum between them and the same overall permittivities. That includes a dipole across the nearest gap between layers, whose size was matched to the far atoms' potentials. None of the tests against measurements used the slabs. Of the structures in PBEsol, 16 began from random distortions, at charges of +1, 0, −1 and −2. Where PBEsol left other forms near the best there, the lowest few were relaxed in r²SCAN+rVV10 too. That stage found no clearly lower state that is counted.", "An electron that might trap itself beside it wasn't sought.", "Only the nearest neighbours are listed, so longer bonds may be left out.", "Every value leaves out spin–orbit coupling, which in r²SCAN+rVV10 hardly changes the host's gap.", "The host was relaxed with its symmetry kept. On a coarser k-mesh that both codes took, VASP's gap with the supercell's PAW files differs from our DFT code's in HSE06 by +0.013 eV (+0.9%), and in DD-RSH-CAM by +0.011 eV (+0.7%).", "DD-RSH-CAM's share of exact exchange comes from the electronic permittivity in r²SCAN, and wasn't made self-consistent. Fitted to the screening in the random-phase approximation on r²SCAN's bands, its inverse range is 1.39 Å⁻¹.", "The search can still miss a lower structure. In 91 settled defects of a random sample, twelve further random starting structures at each charge that they held lowered the least energy at some Fermi level by over 0.1 eV in 11, in r²SCAN's first supercell. The median of those falls was 0.4 eV (17% of the gap), and the largest 1.9 eV. Counting unstable charges too, 27 of 424 states fell by over 0.1 eV. This record's values include no such further random structures.", "To scale any error here, 0.1 eV is 6.8% of this crystal's gap in HSE06. The tests and other runs of ours that the methods' notes cite mostly used earlier builds of the programs."], "on r²SCAN+rVV10": ["Aligned by the mean electrostatic potential, HSE06's valence-band top lies 0.29 eV below r²SCAN+rVV10's, and its conduction-band bottom 0.17 eV above r²SCAN+rVV10's, whose gap is 1.02 eV with the supercell's settings. Unless it is said below, a deep level stays put while those edges move, so its depth changes by that edge's shift.", "With r²SCAN+rVV10, VASP also relaxed the states that are stable or nearly so in a larger supercell, of 114 atoms whose images lie 13.8 Å apart, and corrected them likewise. That changed their energies by −0.11 eV at +1, −0.05 eV at 0, −0.08 eV at −1 and −0.22 eV at −2. In that cell they and the perfect crystal were last relaxed with four k-points in place of one, which by itself changed their energies by up to 0.02 eV. But at +1 the run with four can't be used, as it didn't finish, moved the far atoms too or brought one of the defect's levels into a band. So the energy there is less sure, and takes that change from the nearest charge that has its own. The results include those changes, while the structures and the relaxation that follows a capture are the first cell's. Any other charge takes the change of the nearest one that was repeated. Counting from the valence-band top, the first cell alone gave (0/−1) at 0.42 eV; (−1/−2) at 0.93 eV. A still larger cell might move (−1/−2) by up to as much again, either way.", "At a charge of 0, with two unpaired electrons and 71% of the atoms' spin on four Mo, it has 6 S at 2.52 Å, where Mo had 6 S at 2.40 Å. At a charge of −1, with one unpaired electron and 82% of the atoms' spin on four Mo, it has 6 S at 2.50 to 2.54 Å, where Mo had 6 S at 2.40 Å. At a charge of +1, with one unpaired electron and 68% of the atoms' spin on three Mo, it has 6 S at 2.53 Å, where Mo had 6 S at 2.40 Å. At a charge of −2, it has 6 S at 2.51 Å, where Mo had 6 S at 2.40 Å.", "At a charge of −2 the defect can capture a hole from the valence-band top, which frees 0.79 eV. The atoms then move, by 0.7 amu^½ Å in mass-weighted distance, and give 0.03 eV to phonons, so the emission peaks at 0.76 eV. They relax too little within the cell for the phonons' energy to be told from noise, but by a classical estimate the band is 0.10 eV wide at half its height at 300 K. As it came, that energy is 27 meV, for a Huang–Rhys factor of 1.3, which is only for information. The two states' parabolas cross 4.2 eV up, which is the classical barrier to capture without light. Any error in HSE06's gap passes into these energies. With so little relaxation the barrier can't be told from noise either. In our tests of an earlier version of this method in GaN, emission peaks were 0.15 to 0.9 eV too low, or 4 to 26% of its gap.", "Each layer's mean position in its plane was held, since in a supercell one defect can make whole layers slide, as it couldn't in a large crystal. The spin isn't settled, since in the first supercell, with no unpaired electrons the charge of 0 lies only about 0.01 eV higher than with two.", "The level (+1/0) lies inside r²SCAN's own valence band, and would leave the gap if it moved with that edge to HSE06's. The level (+1/0) lies so near the valence-band top that the charge +1 may not be stable.", "The chemical potentials rest on energies at 0 K in r²SCAN+rVV10, by our DFT code, of the elements, the host and any competing phases, each relaxed within its symmetry and searched for lower magnetic states in small cells. Those phases were picked from lists of known and predicted crystals by earlier calculations and learned potentials' estimates, so one may have been missed. Unmeasured cells that seem to be only the host with a little of the guest weren't counted.", "The formation energy depends only on the difference between the two chemical potentials, and other pairs may give the same."], "on HSE06": ["Our DFT code then relaxed the perfect cell and five of the defect's structures in HSE06, on the same lattice but without dispersion forces. The perfect cell's atoms moved by up to 0.02 Å, which gained 0.14 eV, and the defect's structures were given the same moves beforehand. The valence-band top and the gap of 1.35 eV are HSE06's by our DFT code for the crystal's own cell, whose atoms were relaxed likewise, but on a k-mesh and with its symmetry kept. That narrowed the gap by 0.13 eV.", "At each structure's end our DFT code searched for a lower electronic state, with the net spin free. The atoms were held in that search, so it can miss a state that is lower only once they have moved. For the states that count it found none more than 0.03 eV lower.", "With r²SCAN+rVV10, VASP also relaxed the states that are stable or nearly so in a larger supercell, of 114 atoms whose images lie 13.8 Å apart, and corrected them likewise. That changed their energies by −0.11 eV at +1, −0.05 eV at 0, −0.08 eV at −1 and −0.22 eV at −2. In that cell they and the perfect crystal were last relaxed with four k-points in place of one, which by itself changed their energies by up to 0.02 eV. But at +1 the run with four can't be used, as it didn't finish, moved the far atoms too or brought one of the defect's levels into a band. So the energy there is less sure, and takes that change from the nearest charge that has its own. HSE06 wasn't run in that cell, and its energies at those charges are given the same changes. A still larger cell might move a level by up to as much again, either way. Any other charge takes the change of the nearest one that was repeated.", "As the Fermi level rises through the gap, the defect's charge goes from 0 to −1, then −2. (0/−1) lies 0.25 eV above the valence-band top and 1.10 eV below the conduction-band bottom. (−1/−2) lies 0.63 eV above the valence-band top and 0.72 eV below the conduction-band bottom. No positive state was found to be stable in the gap (though the crossing (+1/0) lies only 0.09 eV inside the valence band).", "Counting from the valence-band top, the study from r²SCAN+rVV10's energies, in HSE06's gap of 1.48 eV on r²SCAN's structure, has (+1/0) at 0.03 eV; (0/−1) at 0.39 eV; (−1/−2) at 0.79 eV.", "At a charge of 0, with two unpaired electrons and 65% of the atoms' spin on four Mo, it has 6 S at 2.51 Å, where Mo had 6 S at 2.39 Å. At a charge of −1, with one unpaired electron and 71% of the atoms' spin on three Mo, it has 6 S at 2.49 to 2.53 Å, where Mo had 6 S at 2.39 Å. At a charge of −2, it has 6 S at 2.49 Å, where Mo had 6 S at 2.39 Å.", "The defect's own relaxation in HSE06 gained 0.01 eV at +1, 0.00 eV at 0, 0.01 eV at −1 and 0.00 eV at −2.", "At a charge of −1 the defect can capture an electron from the conduction-band bottom, which frees 0.72 eV. The atoms then move, by 0.9 amu^½ Å in mass-weighted distance, and give 0.05 eV to phonons, so the emission peaks at 0.67 eV. They relax too little within the cell for the phonons' energy to be told from noise, but by a classical estimate the band is 0.12 eV wide at half its height at 300 K. As it came, that energy is 30 meV, for a Huang–Rhys factor of 1.7, which is only for information. The two states' parabolas cross 2.2 eV up, which is the classical barrier to capture without light. Any error in HSE06's gap passes into these energies. With so little relaxation the barrier can't be told from noise either. This hybrid's light, as it's calculated here, wasn't checked against measurement.", "Each layer's mean position in its plane was held, since in a supercell one defect can make whole layers slide, as it couldn't in a large crystal."], "on DD-RSH-CAM": ["Our DFT code then relaxed the perfect cell and five of the defect's structures in DD-RSH-CAM, on the same lattice but without dispersion forces. The perfect cell's atoms moved by up to 0.02 Å, which gained 0.14 eV, and the defect's structures were given the same moves beforehand. The valence-band top and the gap of 1.38 eV are DD-RSH-CAM's by our DFT code for the crystal's own cell, whose atoms were relaxed likewise, but on a k-mesh and with its symmetry kept. That narrowed the gap by 0.11 eV. DD-RSH-CAM's share of exact exchange falls from 100% at short range to 8% at long range, which is the inverse of the crystal's electronic permittivity, and is half way between at 0.3 Å. Where a band edge is made of d levels whose shell isn't full, DD-RSH-CAM's gap can be far too wide: by 1 to 3 eV in the monoxides from MnO to NiO (Liu et al., 2020, J. Phys.: Condens. Matter 32, 015502). In our tests it is 0.7 eV too wide in TiO₂, whose shell is empty, and in LiCoO₂, whose cobalt has no moment, it is 6.5 eV where HSE06 gives 4.2.", "At each structure's end our DFT code searched for a lower electronic state, with the net spin free. The atoms were held in that search, so it can miss a state that is lower only once they have moved. For the states that count it found none more than 0.03 eV lower.", "With r²SCAN+rVV10, VASP also relaxed the states that are stable or nearly so in a larger supercell, of 114 atoms whose images lie 13.8 Å apart, and corrected them likewise. That changed their energies by −0.11 eV at +1, −0.05 eV at 0, −0.08 eV at −1 and −0.22 eV at −2. In that cell they and the perfect crystal were last relaxed with four k-points in place of one, which by itself changed their energies by up to 0.02 eV. But at +1 the run with four can't be used, as it didn't finish, moved the far atoms too or brought one of the defect's levels into a band. So the energy there is less sure, and takes that change from the nearest charge that has its own. DD-RSH-CAM wasn't run in that cell, and its energies at those charges are given the same changes. A still larger cell might move a level by up to as much again, either way. Any other charge takes the change of the nearest one that was repeated.", "As the Fermi level rises through the gap, the defect's charge goes from 0 to −1, then −2. (0/−1) lies 0.28 eV above the valence-band top and 1.10 eV below the conduction-band bottom. (−1/−2) lies 0.66 eV above the valence-band top and 0.72 eV below the conduction-band bottom. No positive state was found to be stable in the gap (though the crossing (+1/0) lies only 0.07 eV inside the valence band).", "Counting from the valence-band top, the study from r²SCAN+rVV10's energies, in HSE06's gap of 1.5 eV, has (+1/0) at 0.03 eV; (0/−1) at 0.39 eV; (−1/−2) at 0.79 eV. That puts (+1/0) 1.44 eV, (0/−1) 1.09 eV and (−1/−2) 0.68 eV below HSE06's conduction-band bottom.", "At a charge of 0, with two unpaired electrons and 67% of the atoms' spin on four Mo, it has 6 S at 2.52 Å, where Mo had 6 S at 2.39 Å. At a charge of −1, with one unpaired electron and 72% of the atoms' spin on three Mo, it has 6 S at 2.49 to 2.53 Å, where Mo had 6 S at 2.39 Å. At a charge of −2, it has 6 S at 2.50 Å, where Mo had 6 S at 2.39 Å.", "The defect's own relaxation in DD-RSH-CAM gained 0.01 eV at +1, 0.01 eV at 0, 0.01 eV at −1 and 0.00 eV at −2.", "At a charge of −1 the defect can capture an electron from the conduction-band bottom, which frees 0.72 eV. The atoms then move, by 0.8 amu^½ Å in mass-weighted distance, and give 0.05 eV to phonons, so the emission peaks at 0.67 eV. They relax too little within the cell for the phonons' energy to be told from noise, but by a classical estimate the band is 0.12 eV wide at half its height at 300 K. As it came, that energy is 30 meV, for a Huang–Rhys factor of 1.6, which is only for information. The two states' parabolas cross 2.4 eV up, which is the classical barrier to capture without light. Any error in DD-RSH-CAM's gap passes into these energies. With so little relaxation the barrier can't be told from noise either. This hybrid's light, as it's calculated here, wasn't checked against measurement.", "Each layer's mean position in its plane was held, since in a supercell one defect can make whole layers slide, as it couldn't in a large crystal."]}, "run_times": ["HSE06 single point, with a search for lower states, in our DFT code (54 atoms): 192 s on 8 vCPUs (AMD EPYC).", "HSE06 relaxation, with a search for lower states, in our DFT code, 6 runs (54 atoms): 106 to 1,262 s each on 8 vCPUs (AMD EPYC).", "HSE06 band edges of the host in our DFT code (6 atoms): 6 s on 16 vCPUs (AMD EPYC).", "HSE06 relaxation of the host's own cell in our DFT code (6 atoms): 13 s on 8 vCPUs (AMD EPYC).", "HSE06 band edges of the host in our DFT code (6 atoms): 16 s on 8 vCPUs (Intel Xeon).", "DD-RSH-CAM single point, with a search for lower states, in our DFT code (54 atoms): 242 s on 8 vCPUs (AMD EPYC).", "DD-RSH-CAM relaxation, with a search for lower states, in our DFT code, 6 runs (54 atoms): 112 to 1,151 s each on 8 vCPUs (AMD EPYC).", "DD-RSH-CAM band edges of the host in our DFT code (6 atoms): 6 s on 16 vCPUs (AMD EPYC).", "DD-RSH-CAM relaxation of the host's own cell in our DFT code (6 atoms): 11 s on 8 vCPUs (AMD EPYC).", "DD-RSH-CAM band edges of the host in our DFT code (6 atoms): 17 s on 8 vCPUs (Intel Xeon).", "HSE06 single point, with a search for lower states, in our DFT code (54 atoms): 9 s on one H100.", "DD-RSH-CAM single point, with a search for lower states, in our DFT code (54 atoms): 11 s on one H100.", "HSE06 single point of a reference in our DFT code, 2 runs (1 to 2 atoms): 11 to 12 s each on 8 vCPUs (AMD EPYC).", "r²SCAN+rVV10 single point, with a search for lower states, in our DFT code, 5 runs (54 atoms): 63 to 261 s each on 8 vCPUs (AMD EPYC, Intel Xeon).", "r²SCAN+rVV10 single point of a reference in our DFT code, 2 runs (1 to 2 atoms): 4 to 5 s each on 8 vCPUs (AMD EPYC, Intel Xeon).", "G₀W₀ of the host in our DFT code (6 atoms): 5 s on 32 vCPUs (AMD EPYC).", "G₀W₀ of a doped supercell in our DFT code (54 atoms): 41 s on 16 vCPUs (AMD EPYC)."]}